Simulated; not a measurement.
{"formula": "Rb2(H3PO4)(SeO4)", "space_group": "Pc", "property": "Seebeck coefficient against doping and temperature", "of": {"carriers": "holes"}, "method": {"name": "Boltzmann equation at a constant relaxation time, on HSE06's bands with spin–orbit coupling, as our own script fitted them to its levels and r²SCAN's", "program": "The DFT code and BoltzTraP2 26.3.1", "known_error": "In our only tests with gaps over 1 eV in r²SCAN, on three oxides and TiCoSb, whose gaps reach 2.2 eV, it fell short of all 14 measured coefficients, typically by a third."}, "notes": ["BoltzTraP2 interpolated the bands from 78 k-points that symmetry leaves distinct, and misses further points near the edges by about 2 meV.", "Each mass is that of one parabolic band with as many holes and the same conductivity or Seebeck coefficient.", "While one sign of carrier conducts, the coefficient depends on how the relaxation time changes with energy, and not on its length. The second set of values has scattering in proportion to the density of states, which in doped crystals missed measurements by more, nearly always falling short, and sometimes had the wrong sign.", "Doping only moves the Fermi level in the static crystal's bands, which is crude at 10²¹ per cm³. Phonon drag and polarons are left out, and whether the crystal can be so doped or so heated isn't calculated.", "The remaining notes are on the crystal's structure and ground state.", "The gap in r²SCAN is typically 20 to 30% too narrow, by our tests."], "caution": "Some of these results are doubtful; see the notes after them.", "values": {"net_doping_per_cm3": [1e+18, 1e+19, 1e+20, 1e+21], "seebeck_coefficient_microvolt_per_K": {"300 K": [736, 538, 339, 141], "600 K": [792, 593, 395, 195], "900 K": [824, 626, 427, 228]}, "seebeck_coefficient_with_scattering_by_density_of_states_microvolt_per_K": {"300 K": [698, 500, 302, 107], "600 K": [764, 565, 367, 168], "900 K": [802, 604, 406, 206]}, "seebeck_coefficient_by_axis_microvolt_per_K": {"best conducting": {"300 K": [734, 536, 337, 138], "600 K": [786, 588, 389, 190], "900 K": [818, 620, 421, 222]}, "second": {"300 K": [740, 541, 343, 143], "600 K": [795, 596, 398, 198], "900 K": [827, 629, 430, 231]}, "third": {"300 K": [746, 548, 354, 199], "600 K": [853, 655, 457, 262], "900 K": [874, 676, 477, 278]}}, "conductivity_over_relaxation_time_1e18_per_ohm_m_s": {"300 K": [0.0026, 0.026, 0.26, 2.2], "600 K": [0.0013, 0.013, 0.13, 1.2], "900 K": [0.00079, 0.0079, 0.079, 0.72]}, "conductivity_over_relaxation_time_by_axis_1e18_per_ohm_m_s": {"best conducting": {"300 K": [0.0051, 0.051, 0.5, 4.3], "600 K": [0.0025, 0.025, 0.25, 2.2], "900 K": [0.0015, 0.015, 0.14, 1.3]}, "second": {"300 K": [0.0026, 0.025, 0.25, 2.2], "600 K": [0.0013, 0.013, 0.13, 1.2], "900 K": [0.00081, 0.0081, 0.08, 0.74]}, "third": {"300 K": [0.00019, 0.0018, 0.018, 0.15], "600 K": [0.00014, 0.0014, 0.014, 0.13], "900 K": [0.00011, 0.0011, 0.011, 0.1]}}, "fermi_level_below_the_valence_band_top_eV": {"300 K": [-0.17, -0.11, -0.05, 0.02], "600 K": [-0.4, -0.28, -0.16, -0.04], "900 K": [-0.65, -0.47, -0.29, -0.11]}, "conductivity_mass_in_electron_masses": {"300 K": [11, 11, 11, 13], "600 K": [21, 21, 22, 24], "900 K": [36, 36, 36, 39]}, "seebeck_mass_in_electron_masses": {"300 K": [6.6, 6.5, 6.5, 5.6], "600 K": [5.0, 5.0, 5.0, 4.6], "900 K": [4.3, 4.3, 4.3, 4.0]}, "highest_power_factor_over_relaxation_time_1e10_W_per_m_K2_s": {"300 K": 4.9, "600 K": 4.4, "900 K": 3.7}, "doping_at_that_power_factor_per_cm3": {"300 K": 6e+20, "600 K": 1e+21, "900 K": 1e+21}, "seebeck_coefficient_at_that_power_factor_microvolt_per_K": {"300 K": 187, "600 K": 199, "900 K": 228}, "gap_of_these_bands_eV": 6.41}, "structure": {"cell": {"a": 7.478, "b": 7.7, "c": 9.683, "beta": 128.17}, "sites": [["Rb", "2a", 0, 0.0689, 0], ["Rb", "2a", 0.2165, 0.4373, 0.436], ["H", "2a", 0.5089, 0.3417, 0.8344], ["H", "2a", 0.6421, 0.2626, 0.2519], ["H", "2a", 0.7306, 0.2267, 0.6061], ["P", "2a", 0.762, 0.4449, 0.4727], ["Se", "2a", 0.469, 0.0626, 0.9695], ["O", "2a", 0.2641, 0.0791, 0.3829], ["O", "2a", 0.4327, 0.2181, 0.0687], ["O", "2a", 0.4662, 0.1527, 0.8125], ["O", "2a", 0.5202, 0.4756, 0.8333], ["O", "2a", 0.7202, 0.0285, 0.6138], ["O", "2a", 0.7846, 0.2935, 0.3761], ["O", "2a", 0.7589, 0.3571, 0.618], ["O", "2a", 0.9509, 0.4282, 0.0537]], "relaxed_in": "r²SCAN", "starting_structure": "a calculated one from the Materials Project"}, "ground_state": {"method": "r²SCAN", "program": "dft", "energy_above_hull_meV_per_atom": 0, "magnetic_order": "none"}, "notes_on_the_results": {"notes": ["The holes are so heavy that they may hop rather than move in bands, which the calculation assumes.", "The bands are r²SCAN's, corrected by a fit to HSE06's own levels at 36 k-points. Near the edges the fit misses a point that is left out of it by about 2 meV, on average.", "The bands have a gap of 6.41 eV, against a gap of 5.15 eV in r²SCAN with spin–orbit coupling.", "Within 0.3 eV of their top, the valence bands have maxima at the zone-boundary point k = (0.5, 0, 0) (one valley), at the zone-boundary point k = (0, 0.5, 0) (one valley, 0.08 eV lower), at Γ (one valley, 0.14 eV lower), at the zone-boundary point k = (0, 0.5, 0.5) (one valley, 0.15 eV lower) and further off at other points. Here k is in the reciprocal axes of the conventional cell. Valleys with a barrier of under 15 meV between them count as one.", "The values without an axis are for grains of all orientations side by side. In so low a symmetry the axes are the conductivity's principal ones, which are found anew at each doping and temperature. It can conduct under 5% as well along the third as it does at best, so the coefficient there is of little use.", "The highest power factor is sought among the dopings of 10¹⁷ to 10²¹ per cm³ that give the coefficient the carriers' own sign, and leave the Fermi level within 0.5 eV of the gap. At 900 K it is still rising at one of those limits.", "The remaining notes are on the crystal's structure and ground state.", "Learned potentials relaxed some other structures of this formula and put them higher, and DFT didn't calculate them, so one may still be lower."]}, "run_times": {"this_property": ["r²SCAN+SOC single point with band energies, 4 runs (30 atoms, 3×3×3 k-mesh): from 31 s (bands at 5 k-points) to 2.1 min (bands at 81 k-points) on 16 vCPUs (AMD EPYC), summing to 4.2 min.", "Gaussian-process model of a hybrid's correction to the bands, 3 runs: 1 to 2 s each on 4 vCPUs (AMD EPYC), summing to 4 s.", "HSE06+SOC single point with band energies, 4 runs (30 atoms, 12 k-points, light settings): from 1.7 min (bands at 6 k-points) to 6.0 min (bands at 9 k-points) on 32 vCPUs, summing to 16 min.", "BoltzTraP2, band interpolation and Boltzmann transport (30 atoms, 36 bands, 78 irreducible k-points): 7 s on 4 vCPUs (AMD EPYC).", "BoltzTraP2, band interpolation and search for valleys (30 atoms, 36 bands, 78 irreducible k-points): 3 s on 4 vCPUs (AMD EPYC).", "Together these used 9.6 vCPU-hours."]}}